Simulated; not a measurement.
{"film": "amorphous InGaZnO₄ (cooled at 3 K/ps)", "defect": "one added H", "method": "Plane-wave PAW DFT in VASP 6.6.1, with the potentials In_d, Ga_d_GW, Zn, O and H, at 450 eV, in a periodic amorphous cell of about 72 metal atoms, made self-consistent at the one k-point (¼, ¼, ¼). Each run begins with a rough one in PBEsol, which in a charged cell gives a BRMIX warning, as it starts from neutral atoms. Every run is a single point at a structure that r²SCAN relaxed in our DFT code, in a cell that a learned potential had quenched. A defect's structure is a minimum from a search about one site. It needn't be the lowest there, nor its charge the stable one. The cell has one defect for about 100 O, and a uniform background cancels any charge. Its O are matched to the perfect film's by the least movement, which also names any vacant site, and a distance from the defect is from the nearest of that site and its H. r²SCAN and LAK are meta-GGAs, and HSE06 is a screened hybrid. A shift is a core electron's binding energy, as XPS sees it, less its element's mean in the perfect cell. An initial-state shift has no hole, and is that of the depth of r²SCAN's 1s level, for the metals too. A shift with the hole comes from the cost in total energy of taking an electron from one atom's O 1s, In 3d, Ga 2p or Zn 2p shell and out of the cell, while the valence electrons relax, without spin, and the atoms and the other core electrons are held. That cost less the 1s level's depth is set against its mean over eight O, or two atoms of that metal, drawn at random from the perfect cell, and the difference is added to the initial-state shift. A defect's cell is aligned with the perfect one on the levels of the half of the atoms that lie furthest from the defect. The atoms described are any hydroxyl's O, the nearest metal to any H on metal and, where electrons are trapped, the nearby metal or pair of metals whose spheres gain most s electrons in r²SCAN. Beside an H, those must also match the metals that hold the electrons in our DFT code. If that leaves no O or no metal, the most changed one is added, which is that within 4 Å whose 1s level the defect moves most, up or down. In, Ga and Zn count as bonded to O within 2.65, 2.35 and 2.5 Å, and to H within 2.45, 2.2 and 2.25, and H to O within 1.3.", "film's_making": "The film is modelled by 8 cubic, periodic and stoichiometric cells of 168 atoms, with no surface and no hydrogen of their own. A learned potential cooled each from a melt, at 3 K/ps from 1,900 to 700 K, at no pressure. r²SCAN relaxed the cells to zero pressure, though a cube keeps a shear stress of about 1 GPa, and aged them: it put a vacancy (neutral, and +2) or a proton at each O, or a hydride beside each metal atom, relaxed, undid that and relaxed again, and kept any form that was over 0.04 eV lower with no O–O or metal–metal bond. A wider search can still find lower ones. A sputtered or ALD film isn't made so, and its structure may differ.", "known_errors": "An initial-state shift can have the wrong sign beside a defect: in our first 450 or so defects, r²SCAN's hole added 0.4 to 1.0 eV at a hydroxyl, and took 0.3 to 1.0 eV from a metal with trapped electrons, 0.2 ± 0.1 from a hydride's metal and 0.1 ± 0.2 from an O beside a vacancy. Beside a charged defect that was alone, with no free carriers, the shifts would be roughly 0.2 eV higher for each positive charge and lower for each negative one, which can be 100% of them, and that isn't added. The few drawn atoms leave the zero of the shifts with a hole unsure by about 0.04 eV, or 8% of a shift of 0.5 eV. In five defects' cells, a cutoff of 600 eV or four k-points moved r²SCAN's shifts by at most 0.01 eV, or 2% of their mean size. Between gases, such shifts were within about 5% of those of PySCF with all electrons, though each metal had only two or three gases. No larger cell was tried, and no second code has repeated a film.", "lab_check": "Against hydroxyls' measured O 1s shifts in eight crystalline hydroxides and oxyhydroxides, r²SCAN's were 14% (0.16 eV) off on average, mostly too small, which passes our bar of 25%. LAK's and HSE06's were 12% off. In amorphous InGaZnO₄, ZnGa₂O₄ and ZnAl₂O₄, seven separations of O 1s from a metal's line, less the same in that metal's own oxide, were 92% (0.23 eV) off in r²SCAN, which misses that bar, though the sources themselves scatter by 0.1 to 0.3 eV. The shifts of metal–metal bonds in GaSe and InSe had the right sign and were 33% too small, but are too few for a test. No shift at a vacancy or a hydride was checked.", "series": "XPS shifts: added H atoms in amorphous InGaZnO₄ (cooled at 3 K/ps)", "cell": {"name": "cell 7, site 75", "atoms_with_no_defect": "In24 Ga24 Zn24 O96", "side_Å": 12.9, "film's_density_g/cm³": 5.88}, "charge": "−1", "hydrogen_is": "a hydroxyl", "atoms_within_4_Å_of_the_defect_or_described_below,_by_their_numbers_in_this_cell,_xyz_in_Å": "H 168: 0.00 0.00 0.00; O 75: -0.58 -0.66 0.46; O 125: 1.09 1.27 -0.52; Zn 64: 2.10 -0.50 -0.40; In 8: -2.36 0.52 0.85; Ga 31: -0.29 2.25 -1.25; O 85: 2.04 -0.33 1.59; In 15: 0.24 -0.43 2.67; O 162: -2.01 1.70 -0.81; In 13: -0.47 -2.72 -0.26; O 146: 1.52 -2.30 -0.85; O 148: -1.31 1.61 2.32; Zn 51: 2.13 2.57 0.50; O 100: -3.33 -1.00 -0.37; Zn 57: -0.46 3.28 1.64; O 161: 0.38 -0.67 -3.64; O 116: -0.21 3.79 -0.20; O 145: -1.41 -2.83 -2.22; O 151: 0.50 -3.66 1.52", "about_this_form": ["A wider search in r²SCAN has since found a lower form at this site and charge.", "Its H is bonded as at charge +1, and metals nearby trap the two further electrons. Except in Ga-rich films with no In, such forms nearly always lie over their site's form at +1 in HSE06, even with the Fermi level at the conduction edge.", "The film doesn't go back once this defect is undone, so its changes include a lasting rearrangement."], "atoms": [{"line": "O 1s of atom 75", "is": "a hydroxyl's O", "neighbours_(and_how_many_O_each_metal_has)": "In at 2.17 Å (6 O), In at 2.18 Å (6 O), In at 2.37 Å (4 O); H at 0.990 Å", "from_the_defect_Å": 0.99, "in_the_perfect_film": "In at 2.06 Å (5 O), In at 2.09 Å (6 O), In at 2.10 Å (6 O)", "moved_from_there_Å": 0.21, "initial-state_shift_in_r²SCAN_eV": 0.86, "of_which_the_change_from_the_perfect_film_eV": 1.29, "shift_with_the_hole_eV": {"r²SCAN": 1.2, "LAK": 1.33, "HSE06": 1.18}}, {"line": "In 3d of atom 15", "is": "a metal with a share of the trapped electrons", "neighbours": "O at 2.09, 2.20, 2.37 and 2.59 Å; nearest metal Ga at 2.75 Å", "from_the_defect_Å": 2.71, "in_the_perfect_film": "O at 2.04, 2.06, 2.13, 2.20 and 2.31 Å; nearest metal In at 3.14 Å", "moved_from_there_Å": 0.36, "s_electrons_gained_in_r²SCAN": 0.24, "initial-state_shift_in_r²SCAN_eV": 0.2, "of_which_the_change_from_the_perfect_film_eV": -0.08, "shift_with_the_hole_eV": {"r²SCAN": -0.45, "LAK": -0.42, "HSE06": -0.48}}], "other_atoms_within_4_Å": {"columns": "the atom (and its neighbours), its distance from the defect in Å, its initial-state shift in r²SCAN, and the change in that from the perfect film, in eV", "rows": ["O 125 (GaZn2) 1.76 -0.01 0.28", "Zn 64 (4 O) 2.19 -0.24 0.39", "In 8 (6 O) 2.56 -0.36 0.03", "Ga 31 (4 O) 2.59 -0.44 0.00", "O 85 (InGaZn) 2.61 -0.32 0.08", "O 162 (InGaZn) 2.75 -0.40 -0.10", "In 13 (6 O) 2.77 -0.33 0.29", "O 146 (InZn3) 2.88 -0.15 0.18", "O 148 (In3Zn) 3.11 0.15 -0.40", "Zn 51 (4 O) 3.38 0.20 0.18", "O 100 (InGa2Zn) 3.49 0.11 0.03", "Zn 57 (4 O) 3.69 0.10 -0.08", "O 161 (InZn2) 3.72 -0.33 -0.06", "O 116 (InGaZn) 3.80 -0.07 0.07", "O 145 (In2GaZn) 3.86 0.22 0.04", "O 151 (InGa2Zn) 4.00 0.16 0.05"]}, "initial-state_shifts_in_r²SCAN_of_the_cell's_95_O_other_than_a_hydroxyl's": {"mean_change_from_the_perfect_film_of_the_10_within_4_Å_eV": 0.02, "greatest_eV": {"here": 0.83, "at_the_same_sites_in_the_perfect_film": 0.86}, "number_over_+0.8_eV": {"here": 1, "at_the_same_sites_in_the_perfect_film": 2}}, "rough_addition_to_the_shifts_beside_the_defect_if_it_were_alone,_with_no_background_or_free_carriers,_as_a_point_charge_in_the_film's_calculated_static_permittivity_eV": -0.2, "mean_seconds_for_one_hole_on_16_vCPUs,_with_the_last_two_starting_from_r²SCAN's_orbitals": {"the start in PBEsol": 255, "r²SCAN": 398, "LAK": 426, "HSE06": 2564}, "run_times": ["r²SCAN ground state, with core levels and field gradients, in VASP, 2 runs (168 to 169 atoms): 698 to 1,044 s each on 16 vCPUs (Intel Xeon).", "single points with a core hole in r²SCAN, then LAK, then HSE06, in VASP, 2 runs (169 atoms): 3,128 to 4,160 s each on 16 vCPUs (Intel Xeon).", "LAK ground state, with core levels and field gradients, in VASP (169 atoms): 776 s on 16 vCPUs (AMD EPYC).", "HSE06 ground state, with core levels and field gradients, in VASP (169 atoms): 3,701 s on 16 vCPUs (AMD EPYC)."]}